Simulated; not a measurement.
{"formula": "K3Na2SnP3", "space_group": "Cmce", "property": "point defect", "of": {"defect": "K on Na's site", "site": ["Na", "8d", 0.2446, 0, 0]}, "method": {"name": "HSE06 supercell at one k-point, with the atoms held where r²SCAN+rVV10 left them after a search in PBEsol, and corrected for its size", "program": "VASP 6.6.1, with our DFT code for the band gap and the permittivities, and pydefect 0.10.1 for the correction", "known_error": "This sort of defect wasn't checked systematically, but donors' levels deeper than 0.1 eV were 0.3 eV from measured ones on average, and anion vacancies' 0.5 eV; it binds localised holes less deeply than our study in r²SCAN, by up to 2 eV in the widest gaps."}, "notes": ["Charges from +2 to −2 were calculated, in a supercell of 72 atoms whose images lie 10.5 Å apart. There, at one mean-value k-point, away from Γ, VASP relaxed 16 defect structures with PBEsol, and then, with r²SCAN+rVV10, the best at each charge that the defect held. A relaxation stops, often at its first step in the second functional, once it is predicted to gain under 4 meV more in the first or 8 meV in the second, and that gain is counted. One that runs out of steps may have up to 50 meV left. The size correction (after Kumagai and Oba) uses a static permittivity of 8.6 to 13.2 by axis. Of two sites it is on the one that is lowest at a charge of 0, by 0.08 eV in PBEsol. Its other charges were started only there, and on another site its levels may differ.", "An electron that might trap itself beside it wasn't sought. Only the nearest neighbours are listed, so longer bonds may be left out.", "The remaining notes are on the crystal's structure and ground state.", "The gap in r²SCAN+rVV10 is typically 20 to 30% too narrow, by our tests."], "values": {"host_band_gap_eV": 1.82, "stable_charges": [0], "transition_levels": []}, "structure": {"cell": {"a": 19.827, "b": 6.617, "c": 14.904}, "sites": [["K", "8f", 0, 0.2359, 0.1802], ["K", "16g", 0.1673, 0.228, 0.8239], ["Na", "8d", 0.0808, 0, 0], ["Na", "8d", 0.2446, 0, 0], ["Sn", "8d", 0.4114, 0, 0], ["P", "8f", 0, 0.2043, 0.407], ["P", "16g", 0.1583, 0.2205, 0.604]], "relaxed_in": "r²SCAN+rVV10", "starting_structure": "a calculated one from the Materials Project"}, "ground_state": {"method": "r²SCAN+rVV10", "program": "our DFT code", "energy_above_hull_meV_per_atom": 0, "magnetic_order": "none"}, "notes_on_the_results": {"notes": ["VASP then ran HSE06 on two of the defect's structures and on the perfect cell, with the atoms held. Those are the states that were stable in r²SCAN or might become so, and the hybrid hasn't tested any other charge. The valence-band top is the perfect cell's highest level, moved by r²SCAN's step from its k-point to the true top, and the gap of 1.8 eV is HSE06's by our DFT code. These values leave out spin–orbit coupling, which hardly changes the ground state's gap.", "The defect is neutral at every Fermi level, with no level found in the gap. No positive state was found to be stable in the gap (though the crossing (+1/0) lies only 0.04 eV inside the valence band). No negative state was found to be stable in the gap.", "Counting from the valence-band top, the study from r²SCAN+rVV10's energies, in the same gap, has (+1/0) at 0.20 eV. That study's energy at a charge of +1 isn't plain r²SCAN's, whose self-interaction tends to spread a carrier. The trapped hole's energy is taken from its orbital, as calculated in the same structure without that carrier.", "At a charge of 0, it has 4 P at 3.02 to 3.07 Å, 3 Na at 3.21 to 3.36 Å, 1 Sn at 3.41 Å and 2 K at 3.46 Å, where Na had 4 P at 2.87 to 2.96 Å, 3 Na at 3.25 to 3.32 Å, 1 Sn at 3.31 Å and 2 K at 3.39 Å."]}, "run_times": {"this_property": ["Our DFT code, r²SCAN single point (36 atoms, 12 k-points): 25 s on 4 vCPUs (AMD EPYC).", "Our DFT code, r²SCAN single point (36 atoms, 48 k-points): 17 s on 16 vCPUs (AMD EPYC).", "Our DFT code, r²SCAN single point with band energies, 3 runs (36 atoms): from 10 s (24 k-points, bands at 4 k-points) to 27 s (12 k-points, bands at 59 k-points) on 16 vCPUs (AMD EPYC), summing to 57 s.", "Our DFT code, HSE06 single point with band energies (36 atoms, 6 k-points, bands at 2 k-points): 2.8 min on 32 vCPUs (Intel Xeon).", "Our DFT code, r²SCAN DFPT Γ-point phonons, permittivity and Born charges with their ground state (36 atoms, 16 k-points, further k-points of its own for the field's response): 3.0 min on 16 vCPUs (AMD EPYC).", "pydefect, finite-size charge corrections, 19 runs: 2 to 5 s each on 4 vCPUs, summing to 46 s.", "Its runs, timed or not, include those on the perfect crystal, and the semilocal search for the defect's structures."]}}